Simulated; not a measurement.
{"formula": "YMoC2", "space_group": "Pnma", "property": "surface energy and work function", "of": {"face": "(0 0 1)", "termination": "C, with Mo at 0.99 Å beneath it as cut"}, "method": {"name": "r²SCAN on a slab", "program": "dft", "known_error": "In our r²SCAN tests, work functions were 0.2 eV too low on average and up to 0.7 (37 faces of 16 crystals), and five elements' mean surface energies within 21% of measurement; compounds' are untested."}, "notes": ["The surface stress is rough: in our test on one face of a metal, it went from 0.8 to 1.9 N/m with the mesh and the thickness.", "The slab is bare and stoichiometric. A learned potential (PET-OMat) chose its cut and starting positions, from which r²SCAN relaxed it. A reconstruction may have been missed, and no other thickness was tried."], "structure": {"cell": {"a": 5.704, "b": 3.394, "c": 10.758}, "sites": [["Y", "4c", 0.0873, 0.25, 0.1378], ["Mo", "4c", 0.4011, 0.25, 0.8897], ["C", "4c", 0.1573, 0.25, 0.7526], ["C", "4c", 0.221, 0.25, 0.4821]], "relaxed_in": "r²SCAN", "starting_structure": "a calculated one from the Materials Project", "slab": {"atoms": 16, "thickness_A": 10.8, "surface_cell": {"a": 3.39, "b": 5.7, "gamma": 90.0}}}, "values": {"surface_energy_J_per_m2": 1.77, "work_function_eV": 4.43, "tensile_surface_stress_averaged_over_directions_N_per_m": -2.3, "outer_atoms_move_out_from_slab_middle_A": {"C": -0.26}}, "ground_state": {"method": "r²SCAN", "program": "dft", "energy_above_hull_meV_per_atom": 29, "magnetic_order": "none"}, "notes_on_the_results": {"notes": ["The cut breaks 20.7 Y–C (2.62 Å), 10.3 Mo–C (2.29 Å), 10.3 Mo–Mo (3.13 Å), 10.3 Y–Mo (3.21 Å) and 10.3 Y–Y (3.56 Å) bonds per nm², for the two new faces together."]}, "run_times": {"this_property": ["The learned potential PET-OMat, first guess at the structure, which DFT may not use (16 atoms): 11 s on 4 vCPUs (AMD EPYC).", "The learned potential PET-OMat, screening and relaxations of candidate slabs, 3 runs (at most 112 atoms): from 26 s (1 face) to 4.2 min (14 faces) on 16 vCPUs, summing to 5.8 min.", "r²SCAN relaxation in a fixed cell (48 atoms, 33 k-points, cell with vacuum, 7 steps): 4 s on one H100 GPU.", "r²SCAN relaxation in a fixed cell, 2 runs (cell with vacuum): 18 s (16 atoms, 77 k-points, 6 steps) and 85 s (32 atoms, 44 k-points, 8 steps) on 16 vCPUs (AMD EPYC).", "r²SCAN single point (48 atoms, 80 k-points, cell with vacuum): 4 s on one H100 GPU.", "r²SCAN single point, 2 runs (16 atoms): 44 s (1,120 k-points) and 2.0 min (1,040 k-points) on 4 vCPUs (Intel Xeon).", "r²SCAN single point, 3 runs: from 18 s (16 atoms, 160 k-points, cell with vacuum) to 59 s (32 atoms, 96 k-points, cell with vacuum) on 16 vCPUs, summing to 98 s.", "Together these used 2.6 vCPU-hours and 8 s of an H100.", "These runs were for 3 cuts of its faces together."]}}